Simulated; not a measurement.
{"formula": "Ti2Ir2BiAs", "space_group": "Pm", "property": "point defect", "of": {"defect": "As vacancy", "site": ["As", "1b", 0.6203, 0.5, 0.39]}, "method": {"name": "r²SCAN supercell at one k-point, searched from several starting structures in PBEsol, corrected for its size, and set against HSE06's band edges", "program": "VASP 6.6.1, with our DFT code for the band edges and the permittivity, and pydefect 0.10.1 for the correction"}, "notes": ["The remaining notes are on the crystal's structure and ground state.", "With spin–orbit coupling a gap in r²SCAN is usually too narrow, so it needn't be nearer the real one than the gap without."], "caution": "Some of these results are doubtful; see the notes after them.", "structure": {"cell": {"a": 10.539, "b": 4.289, "c": 10.606, "beta": 109.55}, "sites": [["Ti", "1a", 0, 0, 0], ["Ti", "1a", 0.2403, 0, 0.7553], ["Ti", "1a", 0.489, 0, 0.5099], ["Ti", "1a", 0.748, 0, 0.2739], ["Ti", "1b", 0.1194, 0.5, 0.3985], ["Ti", "1b", 0.3729, 0.5, 0.1353], ["Ti", "1b", 0.6128, 0.5, 0.8787], ["Ti", "1b", 0.8736, 0.5, 0.635], ["Ir", "1a", 0.0018, 0, 0.7563], ["Ir", "1a", 0.238, 0, 0.5174], ["Ir", "1a", 0.5071, 0, 0.2729], ["Ir", "1a", 0.7437, 0, 0.0078], ["Ir", "1b", 0.1239, 0.5, 0.1172], ["Ir", "1b", 0.3595, 0.5, 0.8732], ["Ir", "1b", 0.604, 0.5, 0.6242], ["Ir", "1b", 0.8728, 0.5, 0.4009], ["Bi", "1a", 0.2441, 0, 0.2622], ["Bi", "1a", 0.4926, 0, 0.0118], ["Bi", "1a", 0.7433, 0, 0.7555], ["Bi", "1b", 0.8746, 0.5, 0.1407], ["As", "1a", 0.9938, 0, 0.5134], ["As", "1b", 0.1202, 0.5, 0.8783], ["As", "1b", 0.3651, 0.5, 0.6342], ["As", "1b", 0.6203, 0.5, 0.39]], "relaxed_in": "r²SCAN", "starting_structure": "a calculated one from the Open Quantum Materials Database"}, "values": {"host_band_gap_eV": 1.24, "stable_charges": [1, 0, -1, -2, -3], "further_charges_may_be_stable": true, "transition_levels": [{"charges": "+1/0", "above_valence_band_eV": 0.44, "below_conduction_band_eV": 0.8}, {"charges": "0/-1", "above_valence_band_eV": 0.6, "below_conduction_band_eV": 0.64}, {"charges": "-1/-2", "above_valence_band_eV": 0.83, "below_conduction_band_eV": 0.41}, {"charges": "-2/-3", "above_valence_band_eV": 0.95, "below_conduction_band_eV": 0.3}], "formation_energy_with_fermi_level_at_valence_band_top_eV": {"+1": 3.44, "0": 3.88, "-1": 4.48, "-2": 5.31, "-3": 6.25}, "formation_energy_with_fermi_level_in_mid_gap_eV": 3.86, "growth_for_these_energies": {"favours_the_defect": "most", "chemical_potentials_from_elements_at_0_K_eV": {"As": -0.99}, "in_equilibrium_with": ["the phases into which the crystal would decompose, in its place", "solid TiIr from OQMD", "solid TiIrAs (structure by analogy)"]}, "unpaired_electrons": {"+1": 0, "0": 1, "-1": 2, "-2": null, "-3": null}, "capture_of_a_carrier": {"charge_before": 0, "captures": "electron", "zero_phonon_line_eV": 0.64, "relaxation_energy_eV": 0.12, "mean_phonon_energy_meV": 22, "huang_rhys_factor": 5.4, "classical_barrier_to_nonradiative_capture_eV": 0.57, "emission_peak_if_radiative_eV": 0.52, "emission_width_at_300_K_eV": 0.19}}, "ground_state": {"method": "r²SCAN", "program": "our DFT code", "energy_above_hull_meV_per_atom": 69, "magnetic_order": "none"}, "notes_on_the_results": {"notes": ["Charges from +3 to −3 were calculated, in a supercell of 72 atoms whose images lie 10.5 Å apart. There, at one mean-value k-point, away from Γ, VASP relaxed 19 defect structures with PBEsol, and then, with r²SCAN, the best at each charge that the defect held. A relaxation stops, often at its first step in the second functional, once it is predicted to gain under 4 meV more in the first or 8 meV in the second, and that gain is counted. One that runs out of steps may have up to 50 meV left. The size correction (after Kumagai and Oba) uses a static permittivity of 27. Of three sites it is on the one that is lowest at a charge of +1, by 0.11 and 0.15 eV in PBEsol. Its other charges were started only there, and on another site its levels may differ. Of the four sites that As has, only three were calculated.", "Aligned by the mean electrostatic potential, HSE06's valence-band top lies 0.22 eV below r²SCAN's, and its conduction-band bottom 0.18 eV above r²SCAN's, whose gap is 0.85 eV with the supercell's settings. These values leave out spin–orbit coupling, which narrows the ground state's gap by 0.12 eV. Unless it is said below, a deep level stays put while those edges move, so its depth changes by that edge's shift.", "At a charge of +1, its 4 nearest Ir (at first 2.55 to 2.62 Å away) move about 0.05 Å outwards, and its 6 nearest Ti (at first 3.01 to 3.06 Å away) move about 0.05 Å outwards. At a charge of 0, with one unpaired electron and 70% of the atoms' spin on three Ti, its 4 nearest Ir (at first 2.55 to 2.62 Å away) move about 0.05 Å outwards, and its 6 nearest Ti (at first 3.01 to 3.06 Å away) move about 0.05 Å outwards. At a charge of −1, with two unpaired electrons and 68% of the atoms' spin on four Ti, its 4 nearest Ir (at first 2.55 to 2.62 Å away) move about 0.05 Å outwards, and its 6 nearest Ti (at first 3.01 to 3.06 Å away) move by under 0.05 Å on average. At a charge of −2, with one unpaired electron and 43% of the atoms' spin on two Ti, its 4 nearest Ir (at first 2.55 to 2.62 Å away) move about 0.05 Å outwards, and its 6 nearest Ti (at first 3.01 to 3.06 Å away) move by under 0.05 Å on average. At a charge of −3, its 4 nearest Ir (at first 2.55 to 2.62 Å away) move about 0.05 Å outwards, and its 6 nearest Ti (at first 3.01 to 3.06 Å away) move by up to 0.1 Å outwards and 0.2 Å inwards.", "These energies put the crystal 69 meV per atom above its competing phases of other formulas, so it is taken as level with them, which narrows the chemical potentials' range or fixes them.", "At a charge of 0 the defect can capture an electron from the conduction-band bottom, which frees 0.64 eV. The atoms then move, by 1.6 amu^½ Å in mass-weighted distance, and give 0.12 eV to phonons, so the emission peaks at 0.52 eV. Of that relaxation, 0.02 eV is the correction for the cell's size, mostly for the ions' polarisation beyond it. The motion and its forces are only those within the cell. By the forces that set off that motion, the phonons' mean energy is 22 meV, and so the Huang–Rhys factor is 5.4. That makes the band 0.12 eV wide at half its height in the cold, and 0.19 eV at 300 K. The two states' parabolas cross 0.57 eV up, which is the classical barrier to capture without light. Any error in HSE06's gap passes into these energies. Stiff modes rule the phonons' mean energy, so the Huang–Rhys factor is a lower bound. In our tests in GaN, this method's emission peaks were 0.15 to 0.9 eV too low.", "The spin isn't settled, since with three unpaired electrons the charge of −2 lies only about 0.10 eV higher than with one; and with two unpaired electrons the charge of −3 lies only about 0.13 eV higher than with none. That near the conduction-band bottom, and at so high a charge, (−2/−3) may not lie in the gap at all, given the error of the correction for the cell's size.", "A separate search, for the crystal's doping limits, found this defect lower, with a formation energy at the valence-band top of 5.09 eV at a charge of −2, 5.96 eV at −3 and 7.03 eV at −4, though perhaps on another site. So a stable charge or a level may be missing or wrong here.", "No growth is in equilibrium with so unstable a crystal. Its own atoms' chemical potentials are on average 0.07 eV higher than those that are used, and one element's may be many times that, which would shift the formation energies, but not the levels.", "The charges 0, −1 and −2 are stable by 0.12 eV at most, which is within this method's error, so they may not all be stable. Each charge's spin was chosen at a k-point that splits degenerate levels, and in PBEsol unless another came close there, so a higher one may be the true one.", "The remaining notes are on the crystal's structure and ground state.", "The ground state's band edges weren't searched for again with spin–orbit coupling, so its gap with that may be too wide.", "Spin–orbit coupling narrows the gap in r²SCAN little, if at all. In our tests on such compounds of Pb, Bi or Po, that gap was typically 20 to 30% narrower than HSE06's, which may itself be too wide."], "on_the_method": {"known_error": "This sort of defect wasn't checked systematically, but donors' levels deeper than 0.1 eV were 0.4 eV from measured ones on average, and anion vacancies' 0.6 eV; formation energies were 0.5 eV off for Schottky and Frenkel pairs, nearly all in halides, and a like calculation of neutral oxygen vacancies was 0.8 eV off."}}, "run_times": {"this_property": ["Our DFT code, r²SCAN single point (24 atoms, 24 k-points): 58 s on 4 vCPUs (Intel Xeon).", "Our DFT code, HSE06 single point with band energies (24 atoms, 48 k-points, bands at 1 k-point): 7.2 min on 32 vCPUs (Intel Xeon).", "Our DFT code, r²SCAN single point with band energies (24 atoms, 48 k-points, bands at 4 k-points): 12 s on 16 vCPUs (AMD EPYC).", "Our DFT code, r²SCAN DFPT Γ-point phonons, permittivity and Born charges with their ground state (24 atoms, 63 k-points, 250-point k-mesh for the density and further k-points of its own for the field's response): 12 min on 16 vCPUs (AMD EPYC).", "pydefect, finite-size charge corrections, 25 runs: 1 to 4 s each on 4 vCPUs (AMD EPYC), summing to 66 s.", "Its runs, timed or not, include those on the perfect crystal, and any on an element, but not those behind its hull of competing phases."]}}